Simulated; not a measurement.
{"formula": "MnRhAl2", "space_group": "P4/mmm", "property": "orbital make-up of the electronic states", "method": {"name": "r²SCAN, with Löwdin's projections of the states", "program": "our DFT code", "known_error": "In our tests on 61 crystals, our DFT code and VASP agreed within 0.05 eV on a centre and 1 point on a share nine times in ten, but another choice of orbitals often changes a share by 10 to 60% of itself, and typically moves a centre by 0.1 eV, or by 0.3 for an early metal's d and 0.7 for a metal's p."}, "notes": ["Our DFT code projects the states on free atoms' orbitals, made orthogonal by Löwdin's method, and our own script averages over energy, so counts and shares are approximate.", "A shell's centre is the mean energy of the middle 80% of its filled states, over all its element's atoms, and its marks are the means around their 10% and 90% points. Its count includes its share of the bonds, so a formally empty shell has one too.", "Energies are from the Fermi level, and states are counted down to −12 eV, or −17 for Al 3p. A shell may have gaps between its marks, so its centre is a mean and needn't be a level. Weight in a distant band can pull a mark far out, and the centre too.", "Densities of states are of both spins, and are converged to about 5%, except beside narrow peaks and in dips. Those at the Fermi level are averaged over about 0.1 eV, so beside a steep edge they take in its tail.", "The rest of the states lies in shells that aren't named, such as most elements' outer s, or in no orbital, as between the atoms. Most metals' empty p shells aren't projected on, so their neighbours' counts and shares take in part of that weight.", "The remaining notes are on the crystal's structure and ground state.", "r²SCAN can give a metal moments that are too large, or that the real one lacks, and can choose the wrong order."], "values": {"filled_shells": {"Mn 3d": {"electrons_per_atom": 5.9, "centre_eV": -2.27, "lower_mark_eV": -4.2, "upper_mark_eV": -0.7}, "Rh 4d": {"electrons_per_atom": 8.5, "centre_eV": -3.25, "lower_mark_eV": -5.7, "upper_mark_eV": -1.4}, "Al 3p": {"electrons_per_atom": 2.2, "centre_eV": -4.12, "lower_mark_eV": -7.7, "upper_mark_eV": -1.1}}, "states_at_the_fermi_level_per_eV_per_atom": 0.32, "mean_states_per_eV_per_atom_in_ranges_from_the_fermi_level": {"−1.5 to 0 eV": 0.53, "−0.3 to 0 eV": 0.38, "0 to 0.3 eV": 0.29, "0 to 1.5 eV": 0.44}, "shares_at_the_fermi_level_percent": {"Mn 3d": 47, "Al 3p": 26, "Rh 4d": 17, "the rest": 10}, "states_at_the_fermi_level_per_eV_per_atom_of_its_element": {"Mn 3d": 0.6, "Rh 4d": 0.22, "Al 3p": 0.17}}, "structure": {"cell": {"a": 2.895, "c": 6.402}, "sites": [["Mn", "1a", 0, 0, 0], ["Rh", "1b", 0, 0, 0.5], ["Al", "2h", 0.5, 0.5, 0.2592]], "relaxed_in": "r²SCAN", "starting_structure": "a calculated one, made by putting other elements into a structure from the Materials Project or the Crystallography Open Database and relaxing it with the learned potential PET-OMat"}, "ground_state": {"method": "r²SCAN", "program": "our DFT code", "energy_above_hull_meV_per_atom": 35, "magnetic_order": "ferromagnetic"}, "notes_on_the_results": {"notes": ["Within 1.5 eV of the Fermi level the density of states, per eV and atom and averaged over about 0.1 eV, is highest (0.62) at −0.95 eV. Within 1.5 eV of the Fermi level it is lowest (0.29) at +0.20 eV."]}, "run_times": {"this_property": ["Our DFT code, r²SCAN single point with density of states (4 atoms, 864 k-points, 5,290-point k-mesh for the density of states, spin-polarised): 28 s on 4 vCPUs (AMD EPYC)."]}}